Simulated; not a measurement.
{"formula": "LiAcI4", "space_group": "C2/m", "property": "relaxed structure and formation energy", "method": {"name": "r²SCAN+rVV10", "program": "our DFT code", "known_error": "On layered crystals in our tests, it missed measured formation enthalpies by 0.08 eV per atom and volumes by 1.9% on average."}, "notes": ["The values with spin–orbit coupling rest on a further run, with no atom moved. All the others leave it out. In our tests on six compounds, our DFT code and VASP differed by 0.01 eV per atom on average in the coupling's effect on the formation energy.", "The hull is built from a list of measured and predicted phases of these elements, in the same method. Most of those were relaxed by a learned potential and then loosely by DFT, which in a few left the potential's cell as it was.", "A label such as I1 counts that element's sites, in the structure's order.", "The formation energy is relative to bcc Li, fcc Ac and solid I₂.", "Our list of phases has no other structure of this formula, so none was compared.", "Actinium has no stable isotope, so this crystal is radioactive.", "The gap of a halide in r²SCAN+rVV10 is typically 25 to 35% too narrow, by our tests.", "With spin–orbit coupling a gap in r²SCAN+rVV10 is usually too narrow, so it needn't be nearer the real one than the gap without."], "values": {"formation_energy_eV_per_atom": -1.585, "energy_above_hull_meV_per_atom": 101, "cohesive_energy_eV_per_atom": 3.46, "band_gap_eV": 2.8, "gap_is_direct": false, "least_direct_gap_eV": 2.97, "density_g_per_cm3": 4.89, "volume_Å3_per_atom": 41.94, "magnetic_order": "none", "formation_energy_with_spin_orbit_eV_per_atom": -1.569, "band_gap_with_spin_orbit_eV": 2.61, "least_direct_gap_with_spin_orbit_eV": 2.78, "dimensions_of_bonding": 2, "is_polar": false, "nearest_neighbours_Å": {"Li–I": 3.08, "Ac–I": 3.21}, "neighbours": {"Li": "6 I (2 at 3.08 and 4 at 3.11 Å) [LiI₆ octahedron, angles 83 to 97°]", "Ac": "6 I (2 at 3.21 and 4 at 3.28 Å) [AcI₆ octahedron, angles 87 to 93°]", "I1": "1 Li at 3.08 Å and 2 Ac at 3.28 Å", "I2": "2 Li at 3.11 Å and 1 Ac at 3.21 Å"}, "lowest_mixture_of_other_formulas": [{"formula": "AcI3", "space_group": "P6_3/m", "share_of_atoms": 0.667, "formation_energy_eV_per_atom": -1.845, "structure_is_by_analogy": true}, {"formula": "LiI", "space_group": "Fm-3m", "share_of_atoms": 0.333, "formation_energy_eV_per_atom": -1.365, "structure_is_from": "the Materials Project"}], "energy_above_that_mixture_meV_per_atom": 101}, "structure": {"cell": {"a": 15.978, "b": 4.658, "c": 7.694, "beta": 118.49}, "sites": [["Li", "2a", 0, 0, 0], ["Ac", "2d", 0, 0.5, 0.5], ["I", "4i", 0.132, 0, 0.4502], ["I", "4i", 0.3778, 0, 0.0269]], "relaxed_in": "r²SCAN+rVV10", "before_relaxation": {"source": "a calculated one from the Alexandria database", "space_group": "C2/m", "cell": {"a": 16.741, "b": 4.715, "c": 7.833, "beta": 109.39}, "sites": [["Li", "2a", 0, 0, 0], ["Ac", "2d", 0, 0.5, 0.5], ["I", "4i", 0.1183, 0, 0.409], ["I", "4i", 0.3939, 0, 0.0741]]}}, "notes_on_the_results": {"notes": ["DFT reaches this structure both by itself and after a learned potential has taken the relaxation's first steps. No distortion of lower symmetry was looked for, except any that an order of spins or orbitals brings, so the crystal may be unstable against one.", "Through its 6 I, Li shares edges with 2 Li and 4 Ac. Through its 6 I, Ac shares edges with 4 Li and 2 Ac.", "The strongest bonds, judged by their lengths, form layers, and the shortest contact between those is I–I at 4.18 Å.", "No moments survive from a start with parallel spins.", "The band gap is indirect, from Γ to the zone-boundary point k = (1, 0, 0). The least direct gap lies at Γ. Here k is in the reciprocal axes of the conventional cell."]}, "run_times": {"relaxation_and_ground_state": ["The learned potential PET-MAD, first guess at the structure, which DFT may not use (6 atoms): 9 s on 4 vCPUs (AMD EPYC).", "Our DFT code, r²SCAN+rVV10 single point, 3 runs (6 atoms): from 30 s (24 k-points) to 61 s (36 k-points, spin-polarised) on 4 vCPUs (Intel Xeon), summing to 2.5 min.", "Our DFT code, r²SCAN+rVV10 relaxation, 4 runs (6 atoms): from 89 s (45 k-points, 3 steps) to 6.1 min (36 k-points, 17 steps) on 4 vCPUs (Intel Xeon), summing to 13 min.", "Our DFT code, r²SCAN+rVV10 relaxation (6 atoms, 144 k-points, 2 steps): 26 s on 16 vCPUs (Intel Xeon).", "Our DFT code, r²SCAN+rVV10 single point with band energies (6 atoms, 45 k-points, bands at 100 k-points): 23 s on 16 vCPUs (Intel Xeon).", "Our DFT code, r²SCAN+rVV10 single point with band energies (6 atoms, 45 k-points, bands at 28 k-points): 38 s on 4 vCPUs (Intel Xeon).", "Our DFT code, r²SCAN+rVV10+SOC single point with band energies, 2 runs (6 atoms, 24 k-points): 60 s (bands at 12 k-points) and 3.5 min (with a search for the band edges over many further k-points) on 16 vCPUs (Intel Xeon).", "Together these used 2.5 vCPU-hours."]}}